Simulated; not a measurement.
{"formula": "MnF6", "space_group": "P-1", "property": "refractive index and optical absorption", "method": {"name": "r²SCAN+U+rVV10 by independent particles, moved to HSE06's gap, without excitons, local fields, phonons or spin–orbit coupling", "program": "dft", "known_error": "We have no test on magnets, and in our tests on 54 other crystals with direct gaps over 1.2 eV, it missed the refractive index measured below the gap by 3% on average."}, "notes": ["HSE06 can hold up moments and open a false gap in a compound that is really a metal, as many with one d electron or a mixed valence are.", "The onsets share the error of HSE06's gap. In our tests on 44 magnetic insulators of 3d metals, HSE06 missed the measured gap, mostly an edge of absorption, by 0.7 eV on average, and was usually too wide.", "Coordinates of k are in the reciprocal axes of the conventional cell.", "The remaining notes are on the crystal's structure and ground state.", "In our tests on five chlorides and bromides, the gap in r²SCAN with a U was up to 1.5 eV too narrow. We have tested no fluoride, whose gap may be several eV too narrow.", "r²SCAN+U+rVV10 can choose the wrong magnetic order, or give one to a crystal that really has none.", "With a U, an order of the d orbitals can distort a crystal far more than it really does."], "caution": "Some of these results are doubtful; see the notes after them.", "values": {"refractive_index_at_long_wavelengths": 2.12, "electronic_permittivity": 4.5, "refractive_index_at_589_nm": 2.65, "refractive_index_at_589_nm_by_polarisation": {"at 22° from a": 1.97, "nearly perpendicular to the ac plane": 2.65, "at 14° from c": 3.19}, "birefringence_at_long_wavelengths": 0.627, "birefringence_at_589_nm": 1.219, "abbe_number": null, "onset_of_direct_absorption_at_1_per_μm_eV": 2.22, "onset_above_band_gap_eV": 0.25, "onset_of_direct_absorption_at_10_per_μm_eV": 2.33, "direct_absorption_at_589_nm_per_μm": 0, "efficiency_of_an_ideal_solar_cell_0.5_μm_thick_by_direct_absorption_percent": 16.1}, "structure": {"cell": {"a": 4.619, "b": 4.68, "c": 4.854, "alpha": 105.34, "beta": 98.07, "gamma": 119.27}, "sites": [["Mn", "1a", 0, 0, 0], ["F", "2i", 0.1454, 0.397, 0.2848], ["F", "2i", 0.1878, 0.2268, 0.7789], ["F", "2i", 0.4094, 0.0393, 0.1648]], "relaxed_in": "r²SCAN+U+rVV10 (U = 1.7 eV on Mn)", "starting_structure": "a calculated one, made by putting other elements into a structure from the Materials Project or the Crystallography Open Database and relaxing it with the learned potential PET-OMat"}, "ground_state": {"method": "r²SCAN+U+rVV10", "program": "dft", "energy_above_hull_meV_per_atom": 136, "magnetic_order": "ferromagnetic"}, "notes_on_the_results": {"notes": ["Every transition is moved up by 1.63 eV, which makes the least direct gap 2.15 eV, as in HSE06. The band gap in HSE06 is 1.97 eV, and without phonons nothing is absorbed between the two.", "The transition across r²SCAN+U+rVV10's least direct gap, at the zone-boundary point k = (0, 0.5, 0), is forbidden or nearly so: its Kane energy 2|p|²/m is under 0.01 eV. The first transition at that point whose mean Kane energy is 1 eV or more lies 2.26 eV higher.", "Some polarisation reaches 1 per μm at 2.19 eV, and at 2.28 eV all of them do, a spread of 0.08 eV. The first polarisation lies at 13° from c and the last at 14° from a, 77° apart.", "Up to 9 eV, the mean ε₂, smoothed by 0.1 eV, has 5 peaks, of which the lowest in energy and the most prominent are 7.0 at 2.5 eV, 4.2 at 4.4 eV, 4.7 at 5.9 eV and 4.5 at 8.2 eV.", "The mean index rises by 0.0186 from 656 to 486 nm, for an Abbe number of 89.2, which doesn't count, since the crystal absorbs at or near those wavelengths.", "Sunlight (AM1.5G) offers 15.4 mA/cm² above the band gap of 1.97 eV, of which a film 500 nm thick on a mirror, with no reflection at its front, absorbs 10.6 by direct transitions. With only the radiative loss of a perfect absorber with that gap, a film's efficiency would be 16.1%. That is as uncertain as the absorption near the edge.", "The shift exceeds the gap that it corrects, so the strength of the absorption near the edge is uncertain. Where that absorption is strong, the index is uncertain too, even at long wavelengths. In a magnet one shift for all transitions is crude, and those within an ion's own shell, which colour many such crystals, are missing.", "The remaining notes are on the crystal's structure and ground state.", "The crystal's relaxation moved far from the starting structure.", "The crystal's relaxation began in space group R-3 with 7 atoms in the primitive cell, and didn't keep that symmetry."]}, "run_times": {"this_property": ["HSE06 single point with band energies (7 atoms, 100 k-points, bands at 8 k-points, spin-polarised): 41 s on 16 vCPUs (AMD EPYC).", "r²SCAN+U+rVV10 single point with independent-particle optics (7 atoms, 448 k-points, 224-point k-mesh for the optics, 54 bands, k·p interpolation between the k-points, spin-polarised): 33 s on 16 vCPUs (Intel Xeon).", "r²SCAN+U+rVV10 single point with independent-particle optics (7 atoms, 448 k-points, 1 k-point for the optics, 15 empty bands, spin-polarised): 38 s on 16 vCPUs (Intel Xeon).", "Together these used 30 vCPU-minutes."]}}